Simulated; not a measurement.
{"formula": "C6H4BClF3NO2", "space_group": "C2/c", "property": "relaxed structure and formation energy", "method": {"name": "r²SCAN+rVV10", "program": "dft", "known_error": "On molecular and organic crystals with hydrogen in our tests, none with a Hubbard U, it put 14 formation energies 0.1 eV per atom below their measured enthalpies, and made volumes 5% too small, on average. Its competing phases and elements may have used any of our builds. Put on one zero, their energies agreed within 0.13 meV per atom in nine of ten, but about one magnetic run in fifty ended in another state."}, "notes": ["The hull is built from a list of measured and predicted phases of these elements, in the same method. Most of those were relaxed by a learned potential and then loosely by DFT, which in a few left the potential's cell as it was.", "The formation energy leaves out zero-point energy, which matters with so much hydrogen.", "The cohesive energy is relative to free atoms, and not to free molecules.", "An organic compound can lie far above the hull and still keep, since its bonds change only over high barriers.", "The groups are judged by their atoms' distances, and leave out bonds to metals.", "A label such as C1 counts that element's sites, in the structure's order.", "Our list of phases has no other structure of this formula, so none was compared.", "In a crystal of molecules, the gap in r²SCAN+rVV10 was typically 35 to 45% narrower than by G₀W₀ in our tests."], "structure": {"cell": {"a": 22.692, "b": 7.721, "c": 9.295, "beta": 93.55}, "sites": [["C", "8f", 0.0336, 0.2392, 0.071], ["C", "8f", 0.0891, 0.1775, 0.1519], ["C", "8f", 0.095, 0.0016, 0.1806], ["C", "8f", 0.1318, 0.2944, 0.208], ["C", "8f", 0.1784, 0.0485, 0.3232], ["C", "8f", 0.1778, 0.2249, 0.2964], ["H", "8f", 0.0629, 0.092, 0.638], ["H", "8f", 0.1255, 0.4914, 0.473], ["H", "8f", 0.1407, 0.28, 0.7963], ["H", "8f", 0.2115, 0.3071, 0.3476], ["B", "8f", 0.131, 0.4992, 0.1871], ["O", "8f", 0.1243, 0.4185, 0.5592], ["O", "8f", 0.1402, 0.4086, 0.8114], ["N", "8f", 0.1393, 0.0622, 0.7655], ["Cl", "8f", 0.2321, 0.0385, 0.9431], ["F", "8f", 0.0123, 0.1329, 0.4068], ["F", "8f", 0.0179, 0.3973, 0.1135], ["F", "8f", 0.038, 0.2458, 0.9269]], "relaxed_in": "r²SCAN+rVV10", "before_relaxation": {"source": "a measured one from the Crystallography Open Database", "space_group": "C2/c", "cell": {"a": 24.08, "b": 7.804, "c": 9.385, "beta": 96.42}, "sites": [["C", "8f", 0.0375, 0.2458, 0.0755], ["C", "8f", 0.0903, 0.1818, 0.1598], ["C", "8f", 0.0952, 0.0074, 0.1889], ["C", "8f", 0.1325, 0.2949, 0.2138], ["C", "8f", 0.1781, 0.0481, 0.325], ["C", "8f", 0.1777, 0.2233, 0.2993], ["H", "8f", 0.0678, 0.072, 0.6543], ["H", "8f", 0.1266, 0.479, 0.499], ["H", "8f", 0.1388, 0.305, 0.801], ["H", "8f", 0.2062, 0.2904, 0.3425], ["B", "8f", 0.1324, 0.4983, 0.1917], ["O", "8f", 0.128, 0.4216, 0.5645], ["O", "8f", 0.1398, 0.4099, 0.8155], ["N", "8f", 0.1388, 0.0596, 0.7711], ["Cl", "8f", 0.2323, 0.0416, 0.9379], ["F", "8f", 0.0065, 0.1444, 0.4078], ["F", "8f", 0.024, 0.4023, 0.1181], ["F", "8f", 0.0411, 0.2536, 0.9346]]}}, "values": {"formation_energy_eV_per_atom": -0.814, "energy_above_hull_meV_per_atom": 339, "cohesive_energy_eV_per_atom": 5.06, "band_gap_eV": 4.09, "gap_is_direct": false, "least_direct_gap_eV": 4.11, "density_g_per_cm3": 1.84, "volume_Å3_per_atom": 11.29, "magnetic_order": "none", "covalent_groups_of_non_metals_per_formula_unit": {"C6H4BClF3NO2": 1}, "dimensions_of_bonding": 0, "is_polar": false, "nearest_neighbours_Å": {"H–O": 0.98, "C–H": 1.08, "C–N": 1.32, "C–F": 1.34, "B–O": 1.35, "C–C": 1.38, "C–Cl": 1.73}, "neighbours": {"C1": "3 F (1 at 1.34 and 2 at 1.35 Å) and 1 C at 1.50 Å", "C2": "3 C (1 at 1.39, 1 at 1.40 and 1 at 1.50 Å)", "C3": "1 H at 1.08 Å, 1 N at 1.33 Å and 1 C at 1.39 Å (N–C–C 122°)", "C4": "2 C at 1.40 Å (117° apart) and 1 B at 1.59 Å", "C5": "1 N at 1.32 Å, 1 C at 1.38 Å (N–C–C 124°) and 1 Cl at 1.73 Å", "C6": "1 H at 1.08 Å and 2 C at 1.38 and 1.40 Å (C–C–C 119°)", "H1 and H4": "1 C at 1.08 Å", "H2": "1 O at 0.98 Å, facing 1 O at 1.74 Å (O–H···O 168°)", "H3": "1 O at 1.00 Å, facing 1 N at 1.71 Å (O–H···N 178°)", "B": "2 O at 1.35 and 1.36 Å (120° apart) and 1 C at 1.59 Å", "O1 and O2": "1 H at 0.98 to 1.00 Å and 1 B at 1.35 to 1.36 Å", "N": "2 C at 1.32 and 1.33 Å (118° apart)", "Cl": "1 C at 1.73 Å", "F1, F2 and F3": "1 C at 1.34 to 1.35 Å"}, "lowest_mixture_of_other_formulas": [{"formula": "NH4BF4", "space_group": "Pnma", "share_of_atoms": 0.417, "formation_energy_eV_per_atom": -1.911, "structure_is_from": "the Materials Project"}, {"formula": "C", "share_of_atoms": 0.278}, {"formula": "CO2", "space_group": "Pa-3", "share_of_atoms": 0.167, "formation_energy_eV_per_atom": -1.384, "structure_is_from": "the Materials Project"}, {"formula": "NH4BCl4", "space_group": "Pnma", "share_of_atoms": 0.139, "formation_energy_eV_per_atom": -0.909, "structure_is_by_analogy": true}], "energy_above_that_mixture_meV_per_atom": 339}, "measured": ["Measured at 120 K: a = 24.080 Å, b = 7.804 Å, c = 9.385 Å and β = 96.42° (Clapham et al., Organic & Biomolecular Chemistry, 2009; COD 7200930). The relaxed volume is 7.3% smaller. In the measured cell, the relaxed fractional coordinates put every atom but H within 0.17 Å of its measured place, and every H within 0.27 Å. A measured place of H is often rough, above all where it was found with X-rays, which hardly see H and put it too near the atom that it is bonded to.", "Measured: volume 12.17 Å³/atom (120 K, diffraction)."], "notes_on_the_results": {"notes": ["DFT reaches this structure both by itself and after a learned potential has taken the relaxation's first steps. No distortion of lower symmetry was looked for, except any that an order of spins or orbitals brings, so the crystal may be unstable against one.", "Its volume ends 7% smaller than in the measured structure from which it began. The calculation leaves out thermal and zero-point expansion.", "The strongest bonds, judged by their lengths, form separate C₆H₄BO₂NClF₃ groups, and the shortest contact between those is H–N at 1.71 Å. Between atoms other than H it is O–O at 2.71 Å.", "The formation energy is relative to graphite, H₂ molecules, α-rhombohedral B, O₂ molecules, N₂ molecules, Cl₂ molecules and F₂ molecules.", "The relaxed crystal is itself among the listed phases, and the Materials Project or the COD lists a sample in its space group.", "No moments survive from a start with parallel spins.", "The band gap is indirect, from the zone-boundary point k = (1, 0, 0) to a point near k = (1, 0.39, 0). The least direct gap lies at a point near k = (1, 0.22, 0). Here k is in the reciprocal axes of the conventional cell."]}, "run_times": {"relaxation_and_ground_state": ["The learned potential PET-MAD, first guess at the structure, which DFT may not use (72 atoms): 27 s on 4 vCPUs (Intel Xeon).", "r²SCAN+rVV10 single point, 2 runs (72 atoms, 15 k-points, spin-polarised): 21 to 32 s each on 16 vCPUs (Intel Xeon).", "r²SCAN+rVV10 relaxation, 5 runs (72 atoms): from 17 s (15 k-points, 2 steps) to 53 s (15 k-points, 12 steps) on 16 vCPUs (Intel Xeon), summing to 2.5 min.", "r²SCAN+rVV10 single point with band energies, 3 runs (72 atoms, 15 k-points): from 18 s (bands at 15 k-points) to 32 s (bands at 43 k-points) on 16 vCPUs (Intel Xeon), summing to 78 s.", "Together these used 78 vCPU-minutes."]}}